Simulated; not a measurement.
{"series": "Permittivity and gap: rutile TiO₂ with n times 1 Te for Ti, with its cations in a quasi-random order, stress-free", "what_changes": "the share", "about": "These values are gathered from the members' own records, and the series may have further members that aren't given here. A pair of members is compared in the methods that have both. The methods disagree on it if two put it in opposite orders, each by more than any stated margin, and it's otherwise too close to tell if one is within that margin. Signs are counted likewise. A percentage is null where the mean size is within the margin. Agreement between methods doesn't show that they're right.", "quantities": [{"quantity": "1000 over the mean static permittivity", "methods_and_checks": [{"for": ["n = 0"], "about": "DFT in VASP at 0 K, in small ordered cells, from structures that the learned potential PET-MAD proposed. Each functional has its own relaxations. A ferroelectric cell's permittivity is that of one frozen domain. So a dopant or strain that makes it more polar can lower it here, and yet raise it at room temperature, by bringing the Curie point nearer. No such permittivity has a check against measurements. Of the checks against measurements that bear on such cells, r²SCAN+rVV10 passed 1 and missed 2, as the members' records say. Undoped rutile TiO₂ is much too soft here. Its permittivity in r²SCAN+rVV10 is about 270 along a and 440 along c, against a measured 90 and 167 at room temperature, and 115 and 251 at 4 K (Samara and Peercy). So it probably turns polar too readily with strain or dopants. In PBEsol even the stress-free crystal distorts, by its vibration at (½, ½, ¼), which the real one doesn't."}, {"for": ["n = 1 in 16 formula units, Ti₁₅TeO₃₂", "n = 1 in 8 formula units, Ti₇TeO₁₆", "n = 2 in 8 formula units, Ti₆Te₂O₁₆", "n = 3 in 8 formula units, Ti₅Te₃O₁₆", "n = 4 in 8 formula units, Ti₄Te₄O₁₆"], "about": "DFT in VASP at 0 K, in small ordered cells, from structures that the learned potential PET-MAD proposed. Each functional has its own relaxations. A ferroelectric cell's permittivity is that of one frozen domain. So a dopant or strain that makes it more polar can lower it here, and yet raise it at room temperature, by bringing the Curie point nearer. No such permittivity has a check against measurements. Of the checks against measurements that bear on such cells, r²SCAN+rVV10 passed 1 and missed 3, as the members' records say. It missed the check of changes with doping and alloying. A doped cell is one arrangement in one shape of cell, either of which can decide the sign of a change. Undoped rutile TiO₂ is much too soft here. Its permittivity in r²SCAN+rVV10 is about 270 along a and 440 along c, against a measured 90 and 167 at room temperature, and 115 and 251 at 4 K (Samara and Peercy). So it probably turns polar too readily with strain or dopants. In PBEsol even the stress-free crystal distorts, by its vibration at (½, ½, ¼), which the real one doesn't."}], "members": [{"member": "n = 0", "note": "Its own record lists a doubt.", "PBEsol": 2.1, "LDA": 4.1}, {"member": "n = 1 in 16 formula units, Ti₁₅TeO₃₂", "note": "By formal charges, its ions' shifts give a polarisation in µC/cm² of 3.2 in r²SCAN+rVV10, 9 in PBEsol and 0.9 in the LDA. In r²SCAN+rVV10 a direction is too flat to resolve, so the value may be as low as 0. Its own record lists a doubt.", "PBEsol": 1.9, "LDA": 2.2}, {"member": "n = 1 in 8 formula units, Ti₇TeO₁₆", "note": "By formal charges, its ions' shifts give a polarisation in µC/cm² of 3.3 in r²SCAN+rVV10, 1.6 in PBEsol and 0 in the LDA. Its own record lists a doubt.", "PBEsol": 3.4, "LDA": 3.8}, {"member": "n = 2 in 8 formula units, Ti₆Te₂O₁₆", "note": "As the cell repeats, its added Te atoms form endless rows of sites under 4.7 Å apart. By formal charges, its ions' shifts give a polarisation in µC/cm² of 23.1 in r²SCAN+rVV10, 25 in PBEsol and 19.6 in the LDA. Its own record lists a doubt.", "PBEsol": 3.8, "LDA": 6.2}, {"member": "n = 3 in 8 formula units, Ti₅Te₃O₁₆", "note": "As the cell repeats, its added Te atoms form endless rows of sites under 4.7 Å apart. By formal charges, its ions' shifts give a polarisation in µC/cm² of 27.7 in r²SCAN+rVV10, 26.9 in PBEsol and 20.8 in the LDA. Its own record lists a doubt.", "PBEsol": 16.4, "LDA": 15.7}, {"member": "n = 4 in 8 formula units, Ti₄Te₄O₁₆", "note": "As the cell repeats, its added Te atoms form an endless network of sites under 4.7 Å apart. By formal charges, its ions' shifts give a polarisation in µC/cm² of 30.1 in r²SCAN+rVV10, 27.7 in PBEsol and 22.5 in the LDA. Its own record lists a doubt.", "PBEsol": 27.0, "LDA": 23.2}]}, {"quantity": "the permittivity between fields of ±1 MV/cm along the most polarisable axis", "methods_and_checks": [{"for": ["n = 0"], "about": "DFT in VASP at 0 K, in small ordered cells, from structures that the learned potential PET-MAD proposed. Each functional has its own relaxations. Of the checks against measurements that bear on such cells, r²SCAN+rVV10 passed none and missed 1, as the members' records say."}, {"for": ["n = 1 in 16 formula units, Ti₁₅TeO₃₂", "n = 1 in 8 formula units, Ti₇TeO₁₆", "n = 2 in 8 formula units, Ti₆Te₂O₁₆", "n = 3 in 8 formula units, Ti₅Te₃O₁₆", "n = 4 in 8 formula units, Ti₄Te₄O₁₆"], "about": "DFT in VASP at 0 K, in small ordered cells, from structures that the learned potential PET-MAD proposed. Each functional has its own relaxations. Of the checks against measurements that bear on such cells, r²SCAN+rVV10 passed none and missed 1, as the members' records say. A doped cell is one arrangement in one shape of cell, either of which can decide the sign of a change."}], "members": [{"member": "n = 0", "note": "Its own record lists a doubt.", "PBEsol": 415.0, "LDA": 272.0}, {"member": "n = 1 in 16 formula units, Ti₁₅TeO₃₂", "note": "The field switches it in PBEsol. Its own record lists a doubt.", "PBEsol": 414.0, "LDA": 292.0}, {"member": "n = 1 in 8 formula units, Ti₇TeO₁₆", "note": "Its own record lists a doubt.", "PBEsol": 375.0, "LDA": 294.0}, {"member": "n = 2 in 8 formula units, Ti₆Te₂O₁₆", "note": "As the cell repeats, its added Te atoms form endless rows of sites under 4.7 Å apart. The field switches it in PBEsol. Its own record lists a doubt.", "PBEsol": 254.0, "LDA": 153.0}, {"member": "n = 3 in 8 formula units, Ti₅Te₃O₁₆", "note": "As the cell repeats, its added Te atoms form endless rows of sites under 4.7 Å apart. Its own record lists a doubt.", "PBEsol": 91.3, "LDA": 106.0}, {"member": "n = 4 in 8 formula units, Ti₄Te₄O₁₆", "note": "As the cell repeats, its added Te atoms form an endless network of sites under 4.7 Å apart. Its own record lists a doubt.", "PBEsol": 48.6, "LDA": 61.6}], "agreement": {"margin": 8.8, "all methods": {"on_each_member's_sign": {"agree": 6, "disagree": 0}, "on_each_pair's_order": {"agree": 12, "disagree": 2, "too_close_to_tell": 1}}}}, {"quantity": "the gap, in eV", "methods_and_checks": [{"for": ["n = 0"], "about": "DFT in VASP at 0 K, in small ordered cells, from structures that the learned potential PET-MAD proposed. Each functional has its own relaxations, but for the hybrids and any G₀W₀, which are on the r²SCAN+rVV10 structures. Of the checks against measurements that bear on such cells, HSE06 passed 1 and missed none, as the members' records say."}, {"for": ["n = 1 in 16 formula units, Ti₁₅TeO₃₂", "n = 1 in 8 formula units, Ti₇TeO₁₆", "n = 2 in 8 formula units, Ti₆Te₂O₁₆", "n = 3 in 8 formula units, Ti₅Te₃O₁₆", "n = 4 in 8 formula units, Ti₄Te₄O₁₆"], "about": "DFT in VASP at 0 K, in small ordered cells, from structures that the learned potential PET-MAD proposed. Each functional has its own relaxations, but for the hybrids and any G₀W₀, which are on the r²SCAN+rVV10 structures. Of the checks against measurements that bear on such cells, HSE06 passed 1 and missed none, as the members' records say. A doped cell is one arrangement in one shape of cell, either of which can decide the sign of a change."}], "members": [{"member": "n = 0", "note": "Its own record lists a doubt.", "PBEsol": 1.87, "LDA": 1.84, "HSE06": 3.4, "dielectric-dependent hybrid": 3.0, "G₀W₀": 3.56}, {"member": "n = 1 in 16 formula units, Ti₁₅TeO₃₂", "note": "Its own record lists a doubt.", "PBEsol": 1.17, "LDA": 1.04, "HSE06": 2.19, "dielectric-dependent hybrid": 1.99}, {"member": "n = 1 in 8 formula units, Ti₇TeO₁₆", "note": "Its own record lists a doubt.", "PBEsol": 0.93, "LDA": 0.74, "HSE06": 1.91, "dielectric-dependent hybrid": 1.7}, {"member": "n = 2 in 8 formula units, Ti₆Te₂O₁₆", "note": "As the cell repeats, its added Te atoms form endless rows of sites under 4.7 Å apart. Its own record lists a doubt.", "PBEsol": 1.34, "LDA": 1.18, "HSE06": 2.52, "dielectric-dependent hybrid": 2.32}, {"member": "n = 3 in 8 formula units, Ti₅Te₃O₁₆", "note": "As the cell repeats, its added Te atoms form endless rows of sites under 4.7 Å apart. Its own record lists a doubt.", "PBEsol": 1.81, "LDA": 1.72, "HSE06": 3.03, "dielectric-dependent hybrid": 2.92}, {"member": "n = 4 in 8 formula units, Ti₄Te₄O₁₆", "note": "As the cell repeats, its added Te atoms form an endless network of sites under 4.7 Å apart. Its own record lists a doubt.", "PBEsol": 2.17, "LDA": 2.02, "HSE06": 3.36, "dielectric-dependent hybrid": 3.32}], "agreement": {"margin": 0.02, "all methods": {"on_each_member's_sign": {"agree": 6, "disagree": 0}, "on_each_pair's_order": {"agree": 14, "disagree": 1}}}}]}